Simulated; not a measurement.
{"material": "amorphous SiO₂/largely crystalline HfO₂ with an oxide layer of 75% Sn and 25% Lu", "family": "dipole layers between amorphous silica and largely crystalline hafnia", "design": {"dopant": "Lu", "codopant": "Sn", "share": 75}, "added_cations_1e14_per_cm2": {"Lu": 1.81, "Sn": 5.44}, "method": "Learned potentials made this structure. NEP89 quenched the two films, and PET-MAD relaxed them, and then, with every mass set to 25 u, melted the middle of the stack at 5000 K, held it at 3200 K for 4.5 ps, cooled it to 1400 K in 9 ps and then to 100 K, and relaxed it. r²SCAN at 500 eV (PAW, Γ point, dipole correction) then relaxed it for up to 12 steps, towards 0.12 eV/Å. Atoms tagged 0 stayed where the potentials put them, and those tagged 2 moved as one body. The undoped stacks' and crystalline oxides' values were calculated beforehand in the DFT code, with the same PAW files. A threshold shift is the vacuum step of a blank, which is the same stack with a layer of HfO₂, less this stack's.", "check_against_measurements": "This method missed its check: for six elements, differences between mean shifts were 0.32 V off, where 0.25 was allowed and predicting no change gives 0.44. That supports a large change's direction, and not its size. The other quantities are unchecked. No measured shift was compared for Lu. No measured shift was compared for Sn.", "limits": "There is no silicon channel, gate metal or fixed charge, and the layer was put at the interface by hand. The potentials have no explicit long-range electrostatics. PET-MAD's energies favour large dipoles more than r²SCAN's do, so it probably exaggerates differences between layers. The slab's free faces can set its gap. The melt's height is fixed by an assumed volume for each oxide, which the added thickness mostly repeats.", "note": "This is one small glass. Its step scatters from glass to glass by 0.6 to 1.2 V, depending on the layer, so only the mean of many is a prediction. A state's shares are as the DFT code divides it among the atoms, and another division would give other shares.", "zero_of_the_shifts": "The blank only adds HfO₂ to HfO₂, which should shift nothing, yet its vacuum step lies 0.26 ± 0.05 V from that of the stack with no layer, for an unknown cause. So the zero of these shifts is unsure by about that much, and those from the blank were mostly more negative than the measured ones. This layer's mean shift is negative from the blank and positive from the stack with no layer, so the calculation doesn't show which way it moves a threshold.", "threshold_shift_of_all_cells_V": {"mean": -0.09, "standard_error": 0.071, "cells": 122, "mean_from_the_stack_with_no_layer": 0.162}, "r2SCAN": {"vacuum_step_hafnia_less_silica_eV": -1.451, "slab_gap_eV": 3.195, "highest_filled_state_shares": {"Si": 0.0, "O": 0.95, "Hf": 0.04, "Sn": 0.0, "Lu": 0.0}, "lowest_empty_state_shares": {"Si": 0.02, "O": 0.6, "Hf": 0.08, "Sn": 0.3, "Lu": 0.01}, "threshold_shift_V": -0.243, "largest_force_left_eV_per_angstrom": 0.33, "dopants": {"Lu": {"effective_coordination_number": 6.24, "oxygen_bond_angstrom": 2.267, "share_of_its_oxygens_on_Si": 0.08, "share_of_its_oxygens_on_Hf": 0.83}, "Sn": {"effective_coordination_number": 5.04, "oxygen_bond_angstrom": 2.026, "share_of_its_oxygens_on_Si": 0.29, "share_of_its_oxygens_on_Hf": 0.71}}, "Si_O_Si_bridges": 42, "oxygens_on_one_Si": 12, "O_O_bonds": 0}, "structure_from_the_learned_potentials": {"cell_angstrom": [10.5, 10.5, 29.0], "elements": "Si O O O O O Si O O O O O Si Si O Si O O O Si O O O Si O Si Si Si O O Si Si O Si Si Si O O O Si Si O Si O O Si O O O O O Si O Si O O O O Si O Si O Si O O O O O O O O O O O O O O O Hf Hf O O O O O Hf Hf Hf Hf O O O O O O O Hf O Hf Hf O Hf O Hf Hf O O O O O Hf O O O O O O Hf O O O Hf O O Hf Hf O Hf O O Hf O Hf Hf O Hf O O O O O O Hf Hf O Sn O O O Sn O O Sn Sn O O O O O O O Sn Lu Lu O O Sn", "tags": "11011111001111111000010010000111011000100000100000101010101000101110011111122212122121211121221121222221222111211212211212111112221221221112221111111111111111111111111", "positions_angstrom": [[10.114, 1.424, 11.507], [1.524, 6.174, 12.629], [5.498, 1.942, 7.662], [9.401, 9.626, 17.822], [8.502, 1.103, 11.616], [3.59, 7.95, 9.801], [2.569, 6.815, 9.282], [7.346, 1.646, 16.438], [8.62, 5.064, 6.562], [3.021, 6.167, 7.869], [3.921, 1.243, 12.682], [8.003, 3.572, 10.828], [4.946, 8.601, 10.394], [7.474, 2.379, 11.798], [4.239, 5.717, 12.515], [10.39, 6.671, 12.431], [5.398, 7.882, 11.732], [2.45, 4.68, 5.66], [6.457, 4.384, 7.891], [3.416, 8.642, 6.123], [3.221, 0.674, 7.302], [8.165, 5.73, 9.229], [1.993, 8.897, 6.919], [6.089, 3.212, 6.84], [0.522, 0.18, 11.918], [8.752, 9.887, 7.184], [2.376, 6.126, 6.354], [6.188, 8.374, 7.674], [5.011, 3.895, 5.836], [3.841, 1.744, 9.829], [2.781, 5.274, 11.929], [4.606, 1.163, 11.174], [9.232, 0.253, 5.885], [8.098, 5.192, 10.781], [2.82, 8.945, 15.22], [0.744, 7.982, 7.446], [3.233, 3.182, 7.655], [9.786, 8.64, 7.357], [1.122, 7.513, 8.978], [7.53, 5.58, 7.678], [8.826, 3.444, 6.464], [0.48, 1.343, 7.502], [0.002, 1.269, 5.943], [3.533, 9.895, 5.093], [2.581, 5.606, 10.363], [3.462, 3.5, 6.056], [7.404, 2.807, 5.992], [4.726, 8.61, 7.057], [8.807, 0.345, 8.504], [3.287, 2.171, 5.149], [6.36, 6.964, 13.895], [3.953, 1.818, 8.204], [2.138, 1.502, 14.643], [2.821, 0.724, 5.696], [2.42, 3.782, 12.376], [9.991, 2.781, 5.536], [6.004, 1.94, 11.297], [9.069, 2.975, 8.006], [5.707, 6.506, 12.5], [6.768, 6.92, 7.256], [9.789, 1.638, 8.563], [0.836, 6.633, 6.516], [3.668, 1.094, 14.274], [7.237, 9.408, 7.01], [4.723, 10.118, 10.822], [10.436, 1.889, 9.999], [0.97, 3.808, 17.801], [3.229, 7.18, 5.442], [1.272, 0.677, 5.182], [9.445, 5.608, 11.671], [10.365, 2.592, 12.587], [6.111, 8.522, 9.272], [0.881, 5.524, 19.757], [8.856, 5.256, 20.279], [8.953, 1.741, 20.298], [10.044, 5.314, 23.858], [1.987, 5.32, 23.897], [7.555, 3.572, 22.089], [1.212, 3.164, 13.855], [0.839, 0.064, 23.478], [10.275, 7.203, 14.018], [10.081, 3.564, 21.9], [1.988, 8.813, 23.897], [9.965, 2.493, 15.519], [4.788, 5.326, 23.839], [5.168, 0.111, 19.76], [3.419, 8.818, 22.362], [4.919, 3.501, 19.755], [9.99, 4.422, 16.475], [6.088, 5.367, 20.07], [4.79, 1.825, 23.84], [6.164, 8.661, 19.772], [10.081, 7.066, 21.901], [4.83, 7.07, 21.88], [3.772, 1.819, 20.181], [6.265, 1.844, 19.971], [8.672, 5.322, 22.385], [6.808, 8.648, 16.381], [8.671, 1.822, 22.385], [0.839, 7.066, 23.479], [7.557, 7.074, 22.089], [6.08, 0.074, 23.472], [4.789, 8.823, 23.836], [7.707, 2.004, 18.477], [0.84, 3.565, 23.48], [2.301, 0.066, 22.079], [4.829, 3.569, 21.884], [0.936, 6.115, 16.759], [1.845, 8.903, 13.94], [3.574, 5.235, 20.153], [6.081, 3.573, 23.472], [6.799, 0.172, 14.453], [8.859, 3.798, 18.148], [7.229, 5.323, 23.902], [8.864, 8.868, 20.24], [2.303, 3.569, 22.082], [10.044, 8.822, 23.857], [1.589, 6.325, 14.909], [9.762, 1.514, 18.168], [1.99, 1.815, 23.897], [3.286, 7.411, 15.372], [6.081, 7.073, 23.469], [5.719, 4.913, 15.455], [2.655, 4.48, 15.065], [4.9, 7.022, 19.711], [5.982, 0.041, 16.206], [3.686, 8.938, 20.228], [3.42, 1.818, 22.365], [7.231, 1.825, 23.907], [7.553, 0.075, 22.09], [7.532, 5.29, 18.65], [7.228, 8.825, 23.903], [3.419, 5.321, 22.365], [7.662, 8.653, 18.343], [2.3, 7.069, 22.078], [8.671, 8.824, 22.383], [3.282, 7.166, 18.337], [3.775, 4.043, 17.893], [6.356, 3.59, 18.222], [4.828, 0.072, 21.884], [10.048, 1.815, 23.853], [10.079, 0.062, 21.898], [10.134, 7.079, 19.872], [10.138, 10.474, 19.584], [4.025, 10.072, 14.918], [2.26, 5.368, 18.355], [6.803, 0.1, 18.245], [4.304, 10.209, 17.916], [9.736, 10.455, 14.68], [0.039, 9.321, 13.246], [7.538, 2.794, 13.365], [0.912, 8.543, 19.516], [2.566, 9.193, 18.508], [8.303, 1.499, 14.644], [1.933, 9.404, 16.512], [1.407, 0.363, 18.654], [8.789, 6.968, 18.403], [6.777, 5.702, 11.578], [10.242, 8.098, 11.702], [6.201, 6.741, 17.909], [4.633, 1.95, 15.325], [6.628, 6.625, 15.816], [10.322, 3.514, 19.689], [0.292, 0.534, 16.64], [8.243, 5.53, 16.365], [0.22, 4.748, 14.579], [4.286, 3.826, 15.993]]}, "structure_after_r2SCAN": {"cell_angstrom": [10.5, 10.5, 29.0], "elements": "Si O O O O O Si O O O O O Si Si O Si O O O Si O O O Si O Si Si Si O O Si Si O Si Si Si O O O Si Si O Si O O Si O O O O O Si O Si O O O O Si O Si O Si O O O O O O O O O O O O O O O Hf Hf O O O O O Hf Hf Hf Hf O O O O O O O Hf O Hf Hf O Hf O Hf Hf O O O O O Hf O O O O O O Hf O O O Hf O O Hf Hf O Hf O O Hf O Hf Hf O Hf O O O O O O Hf Hf O Sn O O O Sn O O Sn Sn O O O O O O O Sn Lu Lu O O Sn", "tags": "11011111001111111000010010000111011000100000100000101010101000101110011111122212122121211121221121222221222111211212211212111112221221221112221111111111111111111111111", "positions_angstrom": [[9.906, 1.269, 11.383], [1.438, 5.957, 12.578], [5.498, 1.942, 7.662], [8.979, 9.376, 17.552], [8.276, 1.065, 11.473], [3.522, 7.954, 9.764], [2.519, 6.804, 9.262], [7.215, 1.242, 16.124], [8.62, 5.064, 6.562], [3.021, 6.167, 7.869], [3.69, 1.141, 12.593], [7.852, 3.514, 10.697], [4.88, 8.586, 10.355], [7.3, 2.372, 11.693], [4.164, 5.566, 12.355], [10.318, 6.45, 12.378], [5.237, 7.839, 11.707], [2.45, 4.68, 5.66], [6.457, 4.384, 7.891], [3.416, 8.642, 6.123], [3.221, 0.674, 7.302], [8.229, 5.718, 9.18], [1.993, 8.897, 6.919], [6.089, 3.212, 6.84], [0.16, -0.107, 11.532], [8.752, 9.887, 7.184], [2.376, 6.126, 6.354], [6.188, 8.374, 7.674], [5.011, 3.895, 5.836], [3.722, 1.721, 9.802], [2.697, 5.13, 11.819], [4.462, 1.132, 11.135], [9.232, 0.253, 5.885], [8.023, 5.123, 10.684], [2.554, 8.801, 14.85], [0.744, 7.982, 7.446], [3.233, 3.182, 7.655], [9.786, 8.64, 7.357], [1.081, 7.504, 8.971], [7.53, 5.58, 7.678], [8.826, 3.444, 6.464], [0.48, 1.343, 7.502], [0.002, 1.269, 5.943], [3.533, 9.895, 5.093], [2.475, 5.558, 10.289], [3.462, 3.5, 6.056], [7.404, 2.807, 5.992], [4.726, 8.61, 7.057], [8.807, 0.345, 8.504], [3.287, 2.171, 5.149], [6.4, 6.754, 13.637], [3.953, 1.818, 8.204], [1.963, 1.334, 14.608], [2.821, 0.724, 5.696], [2.322, 3.62, 12.226], [9.991, 2.781, 5.536], [5.791, 2.003, 11.3], [9.069, 2.975, 8.006], [5.595, 6.393, 12.3], [6.768, 6.92, 7.256], [9.789, 1.638, 8.563], [0.836, 6.633, 6.516], [3.466, 0.914, 14.171], [7.237, 9.408, 7.01], [4.71, 10.114, 10.754], [10.361, 1.956, 10.01], [0.574, 3.457, 17.54], [3.229, 7.18, 5.442], [1.272, 0.677, 5.182], [9.309, 5.395, 11.694], [10.248, 2.235, 12.614], [6.082, 8.481, 9.275], [0.458, 5.131, 19.52], [8.411, 4.893, 19.933], [8.485, 1.332, 19.975], [9.61, 4.923, 23.529], [1.553, 4.929, 23.569], [7.121, 3.181, 21.761], [1.155, 2.989, 13.714], [0.405, -0.326, 23.149], [10.276, 7.08, 13.935], [9.647, 3.173, 21.572], [1.554, 8.423, 23.569], [9.721, 2.228, 15.331], [4.354, 4.935, 23.51], [4.75, -0.236, 19.429], [2.985, 8.428, 22.034], [4.492, 3.116, 19.441], [9.654, 4.106, 16.198], [5.66, 4.949, 19.669], [4.356, 1.434, 23.512], [5.768, 8.322, 19.489], [9.647, 6.675, 21.573], [4.396, 6.68, 21.552], [3.372, 1.427, 19.866], [5.864, 1.563, 19.563], [8.238, 4.931, 22.057], [6.57, 8.361, 16.061], [8.237, 1.431, 22.056], [0.405, 6.676, 23.151], [7.123, 6.683, 21.761], [5.646, -0.317, 23.144], [4.354, 8.432, 23.508], [7.364, 1.625, 18.13], [0.406, 3.175, 23.151], [1.867, -0.325, 21.751], [4.394, 3.178, 21.556], [0.593, 5.815, 16.632], [1.795, 9.171, 13.505], [3.154, 4.901, 19.869], [5.647, 3.182, 23.144], [6.623, -0.047, 14.068], [8.417, 3.44, 17.822], [6.794, 4.933, 23.573], [8.478, 8.486, 19.919], [1.869, 3.178, 21.754], [9.61, 8.431, 23.528], [1.454, 5.983, 14.872], [9.494, 1.243, 17.953], [1.556, 1.424, 23.568], [2.998, 7.269, 14.921], [5.647, 6.683, 23.141], [5.218, 4.879, 15.077], [2.509, 4.206, 15.03], [4.507, 6.684, 19.393], [5.801, -0.276, 15.798], [3.271, 8.522, 19.902], [2.986, 1.428, 22.037], [6.797, 1.434, 23.579], [7.119, -0.316, 21.762], [7.134, 4.956, 18.294], [6.794, 8.434, 23.574], [2.985, 4.93, 22.036], [7.287, 8.35, 18.088], [1.866, 6.678, 21.749], [8.237, 8.434, 22.055], [2.922, 6.763, 17.985], [3.319, 3.612, 17.708], [5.839, 3.232, 17.643], [4.394, -0.319, 21.555], [9.614, 1.425, 23.525], [9.645, -0.329, 21.57], [9.728, 6.696, 19.548], [9.778, 10.109, 19.281], [3.845, 9.876, 14.738], [1.865, 4.982, 18.15], [6.378, -0.226, 17.915], [3.887, 9.809, 17.656], [9.546, 10.215, 14.413], [-0.084, 9.128, 12.988], [7.424, 2.738, 13.268], [0.506, 8.138, 19.134], [2.183, 8.782, 18.161], [8.159, 1.243, 14.324], [1.589, 9.1, 16.132], [1.06, -0.033, 18.364], [8.384, 6.625, 18.069], [6.628, 5.672, 11.288], [10.151, 7.807, 11.547], [5.833, 6.466, 17.598], [4.505, 1.698, 15.186], [6.375, 6.378, 15.537], [9.881, 3.127, 19.384], [0.061, 0.348, 16.38], [7.888, 5.165, 16.063], [0.027, 4.508, 14.374], [4.266, 3.538, 15.99]]}, "run_times": ["melt and quench of 2 cells with the learned potential PET-MAD, 64 runs (167 atoms): 2,305 to 6,877 s each on 4 vCPUs (AMD EPYC, Intel Xeon).", "r²SCAN relaxation, 128 runs (167 atoms): 154 to 1,148 s each on 16 vCPUs (AMD EPYC, Intel Xeon).", "HSE06 single point, 4 runs (167 atoms): 559 to 958 s each on 16 vCPUs (AMD EPYC, Intel Xeon)."]}